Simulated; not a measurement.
{"formula": "HfAu3", "space_group": "Pmmn", "property": "relaxed structure and ground state", "method": {"name": "vdW-DF-cx", "program": "VASP 6.6.1", "in_general": "The crystal is relaxed with density functional theory in VASP, a plane-wave PAW code, using vdW-DF-cx, a nonlocal van der Waals functional, with spin. DFT starts from a learned potential's guess (PET-MAD or PET-OMat) where that lies near the starting structure, and from the starting structure too where the guess goes far. A few collinear magnetic orders are tried wherever a moment survives, and the relaxation keeps the starting symmetry unless such an order lowers it. All this is at 0 K, for perfectly ordered crystals, without zero-point energy, spin–orbit coupling or a Hubbard U. VASP gives the energies, forces and stresses, and our own optimiser moves the atoms and the cell, with the stress corrected for the finite cutoff."}, "values": {"volume_Å3_per_atom": 17.62, "density_g_per_cm3": 18.13, "formation_energy_eV_per_atom": -0.526, "band_gap_eV": 0.0, "magnetic_order": "none"}, "structure": {"origin_choice": 2, "cell": {"a": 4.788, "b": 6.016, "c": 4.894}, "sites": [["Hf", "2a", 0.25, 0.25, 0.1624], ["Au", "2b", 0.25, 0.75, 0.1584], ["Au", "4e", 0.25, 0.5014, 0.6655]], "relaxed_in": "vdW-DF-cx", "starting_structure": "a calculated one from the Materials Project", "before_relaxation": {"space_group": "Pmmn", "origin_choice": 2, "cell": {"a": 4.835, "b": 6.029, "c": 4.912}, "sites": [["Hf", "2a", 0.25, 0.25, 0.1597], ["Au", "2b", 0.25, 0.75, 0.1541], ["Au", "4e", 0.25, 0.5019, 0.6632]]}}, "notes_on_the_results": {"notes": ["Relaxed HfAu₃: space group Pmmn, 8 atoms in the primitive cell, 17.62 Å³ per atom, 18.13 g/cm³", "Neighbours: Hf has 12 Au at 2.86 to 3.01 Å [anticuboctahedron]. Au1 has 8 Au (2 at 2.84, 2 at 2.90 and 4 at 2.96 Å) and 4 Hf (2 at 2.86 and 2 at 3.01 Å) [anticuboctahedron]. Au2 has 8 Au at 2.84 to 3.02 Å and 4 Hf (1 at 2.86, 1 at 2.89 and 2 at 2.95 Å) [anticuboctahedron].", "Formation energy: −0.526 eV per atom, from hcp Hf (space group P6_3/mmc) and fcc Au (space group Fm-3m).", "Magnetism: no moments. No lower state came from starting with parallel spins.", "Band gap (vdW-DF-cx): none, so it is a metal. The density of states at the Fermi level, averaged over about 0.1 eV, is 0.42 per eV per atom."]}, "run_times": {"this_calculation": ["VASP, vdW-DF-cx single point, 4 runs (8 atoms): from 67 s (36 k-points, spin-polarised, light settings) to 1.9 min (160 k-points, spin-polarised, light settings) on 16 vCPUs, summing to 5.7 min.", "The learned potential PET-OMat, finite-difference Hessian to precondition DFT's relaxation, 2 runs (8 atoms): 10 to 14 s each on 4 vCPUs (AMD EPYC).", "VASP, vdW-DF-cx relaxation, 2 runs (8 atoms): 6.0 min (336 k-points, 3 steps) and 6.5 min (150 k-points, 5 steps) on 16 vCPUs (Intel Xeon).", "VASP, vdW-DF-cx single point with band energies (8 atoms, 336 k-points, bands at 170 k-points): 4.8 min on 16 vCPUs (Intel Xeon).", "Together these used 6.2 vCPU-hours."]}}